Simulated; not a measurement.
{"formula": "Mo3B2", "space_group": "P4/mbm", "property": "electric field gradients and quadrupole couplings", "method": {"name": "r²SCAN", "program": "dft", "known_error": "In our tests on 74 crystals, 83 quadrupole couplings of various elements lay typically 10% from the measured ones, and within 25% four times in five, though small ones can be far off."}, "notes": ["The gradients are for atoms at rest. Vzz is the tensor's principal value of largest size. A coupling is the size of eQVzz/h, for the isotope's tabulated quadrupole moment Q (Stone, IAEA, INDC(NDS)-0833, 2021). A site's number counts its element's sites in the structure's order."], "caution": "Some of these results are doubtful; see the notes after them.", "structure": {"cell": {"a": 6.01, "c": 3.145}, "sites": [["Mo", "2a", 0, 0, 0], ["Mo", "4h", 0.1729, 0.6729, 0.5], ["B", "4g", 0.3877, 0.8877, 0]], "relaxed_in": "r²SCAN", "starting_structure": "a calculated one from the Materials Project"}, "values": {"sites": {"Mo1": {"Vzz_1e21_V_per_m2": 0.08, "asymmetry": 0.0, "isotope": "95Mo", "quadrupole_coupling_size_MHz": 0.041, "highest_NQR_line_MHz": 0.012}, "Mo2": {"Vzz_1e21_V_per_m2": -1.82, "asymmetry": 0.13, "isotope": "95Mo", "quadrupole_coupling_size_MHz": 0.97, "highest_NQR_line_MHz": 0.29}, "B": {"Vzz_1e21_V_per_m2": -0.29, "asymmetry": 0.9, "Vzz_axis": "at right angles to c", "isotope": "11B", "quadrupole_coupling_size_MHz": 0.281, "highest_NQR_line_MHz": 0.158}}}, "ground_state": {"method": "r²SCAN", "program": "dft", "energy_above_hull_meV_per_atom": 21, "magnetic_order": "none"}, "notes_on_the_results": {"notes": ["By Löwdin's projections, B's p orbital along the axis of Vzz holds 0.92 electrons, and the two across it 0.86 each on average. These counts move charge from anions to cations, so they compare only between sites with like neighbours, and to about 0.03 electron. So small an imbalance says little about the gradient.", "At Mo1 and Mo2, a coarser mesh of k-points may change the gradient by up to a quarter, or by 0.04 × 10²¹ V/m² where it is small.", "Where the asymmetry is near 1, Vzz's sign and axis say little."]}, "run_times": {"this_property": ["r²SCAN single point with electric field gradients (10 atoms, 3,400 k-points): 7 s on 16 vCPUs (Intel Xeon).", "r²SCAN single point with electric field gradients (10 atoms, 1,620 k-points): 19 s on 4 vCPUs (AMD EPYC).", "r²SCAN single point (10 atoms, 704 k-points): 8 s on 4 vCPUs (AMD EPYC).", "Together these used 3.7 vCPU-minutes."]}}